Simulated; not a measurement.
{"formula": "HfRuPtZn", "space_group": "F-43m", "property": "phonon-limited electrical resistivity", "method": {"name": "Harmonic phonons and their coupling to the electrons by linear response in PBEsol, with spin–orbit coupling, and then the Boltzmann equation, whose result our own script scales to the converged plasma energy", "program": "dft", "known_error": "In our tests on 16 heavy metals it gave 0.6 to 1.3 times the measured resistivities, and typically 0.85 times."}, "notes": ["The mesh of phonons stands for a supercell 13 Å wide. The electrons' smearing of 0.4 eV, with which the phonons were calculated, can hide a weak charge-density wave. For the sums over the Fermi surface, the phonons and their coupling were interpolated onto a much denser mesh.", "The wire is a square one along an edge of the cubic cell, whose walls scatter every electron diffusely. Wires in other directions may differ: in our two tests on cubic metals, they gave up to 7% more in NiAl, and about twice as much in ReO₃.", "In our tests on 19 superconductors, which were without spin–orbit coupling, λ in PBEsol missed the value inferred from experiment by a factor of 1.4 on average.", "It's in PBEsol since we don't run r²SCAN's linear response with spin–orbit coupling."], "caution": "Some of these results are doubtful; see the notes after them.", "values": {"resistivity_300K_microohm_cm": 12, "resistivity_rise_300K_percent_per_K": 0.35, "resistivity_77K_microohm_cm": 2.0, "resistivity_of_8nm_wire_along_best_of_three_axes_300K_microohm_cm": 87, "current_weighted_mean_free_path_300K_nm": 49, "drude_lifetime_300K_fs": 71, "electronic_thermal_conductivity_by_wiedemann_franz_300K_W_per_m_K": 64, "plasma_energy_eV": 2.4, "root_mean_square_fermi_speed_1e6_m_per_s": 0.62, "states_of_both_spins_at_fermi_level_per_eV_per_atom": 0.09, "electron_phonon_coupling_lambda": 0.06, "transport_electron_phonon_coupling": 0.06, "phonon_energy_below_which_half_of_the_transport_coupling_lies_meV": 14, "phonon_energy_below_which_half_of_the_resistivity_at_77K_lies_meV": 11}, "structure": {"cell": {"a": 6.282}, "sites": [["Hf", "4a", 0, 0, 0], ["Ru", "4c", 0.25, 0.25, 0.25], ["Pt", "4d", 0.75, 0.75, 0.75], ["Zn", "4b", 0.5, 0.5, 0.5]], "relaxed_in": "r²SCAN", "starting_structure": "a calculated one from the Open Quantum Materials Database"}, "ground_state": {"method": "r²SCAN", "program": "dft", "energy_above_hull_meV_per_atom": 0, "magnetic_order": "none"}, "notes_on_the_results": {"notes": ["The values aren't for the structure given, but for the one to which it relaxes again in PBEsol without spin–orbit coupling, where its volume is 1.5% smaller.", "In μΩ cm, the resistivity is 1207 times the transport coupling, λ_tr, over the square of the plasma energy in eV, times 0.97 for how fully 300 K excites the phonons, and times 0.97 for the rest: the current favours the states that scatter least, and the bands change within kT of the Fermi level. The rise with temperature and the value at 77 K are by Ziman's formula, which at 77 K lay 10 to 80% above the full Boltzmann equation in our tests.", "The mean free path isn't scaled to the converged plasma energy, and its convergence with the mesh for the Fermi surface wasn't checked. With an eighth of the points on the mesh for the Fermi surface, the resistivity comes out 1% lower, and the wire's differs by under 1%. The full mesh's density of states is within 3% of the converged one. The phonons' own mesh wasn't refined. The phonons were calculated directly at none of the wavevectors that would double the primitive cell, so an instability there could be missed."]}, "run_times": {"this_property": ["PBEsol single point (4 atoms, 5×5×5 k-mesh): 5 s on 4 vCPUs (Intel Xeon).", "PBEsol relaxation, 2 runs (4 atoms): 9 s (9×9×9 k-mesh, 5 steps) and 20 s (15×15×15 k-mesh, 4 steps) on 4 vCPUs (Intel Xeon).", "PBEsol+SOC DFPT electron–phonon coupling with its ground state, Boltzmann resistivity and Eliashberg equations (4 atoms, 9×9×9 k-mesh, 3×3×3 q-mesh, 22×22×22 fine k- and q-mesh): 32 min on 60 vCPUs (Intel Xeon).", "Together these used 32 vCPU-hours."]}}